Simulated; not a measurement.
{"title": "The residual resistivity of amorphous Mo60Si15C25", "composition, at.%": {"Mo": 60.0, "Si": 15.0, "C": 25.0}, "series": ["The residual resistivity of amorphous Mo–Si–C with Mo:Si about 4:1", "The residual resistivity of amorphous Mo–Si–C with about 25 at.% C"], "method": "The Kubo–Greenwood formula, summed by our own script on the levels and velocities of plane-wave PAW DFT in VASP 6.6.1, in r²SCAN, PBEsol and LDA, all on structures that PBEsol relaxed at 520 eV on 2×2×2 k-points. Each method has one self-consistent run on each cell, on 8 other inequivalent k-points, at 400 eV, with a Gaussian smearing of 0.1 eV and the PBE PAW datasets C, Si and Mo. The runs have no spin, and no moments were tried. A periodic cell conducts perfectly by itself, so each one's conductivity, as a mean over directions, was summed with an added scattering rate η of 0.1 to 0.5 eV (a Lorentzian's half width), and fitted to 1/(ρ + aη) + cη. The result is the cells' mean ρ, and the extrapolation is our own. The atoms are at rest, so it leaves out phonons, as well as grain boundaries, surfaces, spin–orbit coupling and localisation beyond the cell.", "structures found by": "Three glasses of 140 atoms in a cube were quenched on the learned potential PET-MAD-XS, which has no spin, with every mass set to 40 u. Each random packing was held at 4200 K for 4 ps, cooled to 1260 K at a fixed volume, in 20 ps, and then further at zero pressure. The learned potential PET-MAD relaxed its atoms, and PBEsol then relaxed those and its volume. That is a far faster quench than any real one, and a deposited film may be less dense, differently ordered, partly crystalline or of several phases.", "our tests": "We haven't tested the size of the glass's cell, or the speed of its quench.", "lab check": "This method missed its lab check on glasses. r²SCAN (or PBEsol, for one with moments) was off by a factor of 1.5 on average, where our limit for passing is 1.35, against the measured resistivities of 14 amorphous alloys of transition metals with Si, Al or N. It was too low for 12 of them, and sevenfold too low for the richest in Si. It also put two of Ti with Si in the wrong order, among three pairs that differ only in composition. All were of two elements, only one had N, and none had Cu, Ru, Rh, Ir, B, C, O or two transition metals.", "results": {"r²SCAN": {"the residual resistivity, in µΩ·cm": 163, "the same from each cell alone, µΩ·cm": [173, 154, 160], "the same from η of 0.2 to 0.6 eV, µΩ·cm": 161, "states at the Fermi level, per eV and atom": 0.51}, "PBEsol": {"the residual resistivity, in µΩ·cm": 156, "the same from each cell alone, µΩ·cm": [166, 148, 155], "the same from η of 0.2 to 0.6 eV, µΩ·cm": 155, "states at the Fermi level, per eV and atom": 0.55}, "LDA": {"the residual resistivity, in µΩ·cm": 155, "the same from each cell alone, µΩ·cm": [165, 148, 154], "the same from η of 0.2 to 0.6 eV, µΩ·cm": 154, "states at the Fermi level, per eV and atom": 0.55}}, "the methods' range, as % of their mean": 5, "each element's rough share of the states at the Fermi level within the atoms' spheres, in r²SCAN, %": {"Mo": 95, "Si": 2, "C": 4}, "the relaxed cells, in PBEsol": {"density, g/cm³": 8.37, "shortest and typical distance from an atom of the first element to the nearest of the second, Å": {"Si–Si": [2.3, 2.69], "Si–C": [1.83, 2.96], "Si–Mo": [2.36, 2.46], "C–C": [1.43, 2.84], "C–Mo": [1.95, 2.05], "Mo–Mo": [2.53, 2.69]}}, "the first cell": {"vectors, Å": [[12.157, 0.0, 0.0], [0.0, 12.157, 0.0], [0.0, 0.0, 12.157]], "atoms, Å": [["C", 6.41, 6.3, 9.6], ["C", 3.75, 10.91, 7.22], ["C", 10.27, 5.06, 6.26], ["C", 9.8, 5.86, 11.4], ["C", 2.33, 5.49, 2.84], ["C", 3.19, 2.31, 0.24], ["C", 2.03, 12.13, 9.5], ["C", 8.3, 8.79, 4.01], ["C", 5.73, 2.83, 3.81], ["C", 10.13, 2.19, 9.43], ["C", 7.91, 2.9, 7.0], ["C", 9.1, 0.03, 11.44], ["C", 3.07, 5.59, 0.24], ["C", 1.23, 8.42, 9.02], ["C", 11.71, 6.91, 7.91], ["C", 6.48, 5.68, 1.46], ["C", 6.41, 8.08, 7.53], ["C", 11.61, 3.11, 3.34], ["C", 9.74, 11.84, 4.85], ["C", 11.66, 9.25, 11.02], ["C", 0.27, 10.37, 2.76], ["C", 3.74, 7.43, 8.97], ["C", 5.74, 9.12, 2.8], ["C", 2.94, 11.66, 3.6], ["C", 5.22, 8.18, 11.69], ["C", 9.12, 5.36, 8.96], ["C", 5.06, 4.12, 3.63], ["C", 1.24, 10.52, 5.67], ["C", 12.12, 0.4, 11.85], ["C", 9.41, 8.75, 6.79], ["C", 3.5, 11.32, 0.86], ["C", 7.44, 6.04, 4.36], ["C", 9.82, 5.95, 2.29], ["C", 11.98, 1.48, 5.44], ["C", 5.03, 0.78, 2.1], ["Si", 6.34, 3.4, 10.19], ["Si", 2.22, 7.66, 6.13], ["Si", 11.23, 11.09, 8.12], ["Si", 5.23, 1.07, 9.71], ["Si", 2.38, 4.13, 9.09], ["Si", 8.2, 0.24, 3.89], ["Si", 11.53, 3.81, 0.22], ["Si", 3.58, 2.37, 6.02], ["Si", 0.88, 2.19, 2.67], ["Si", 5.4, 4.61, 6.63], ["Si", 8.63, 2.86, 0.77], ["Si", 8.61, 2.7, 4.15], ["Si", 5.04, 8.58, 4.57], ["Si", 9.43, 10.03, 1.05], ["Si", 11.76, 7.22, 3.09], ["Si", 6.07, 11.43, 4.96], ["Si", 1.07, 3.13, 5.6], ["Si", 6.8, 11.28, 0.41], ["Si", 8.56, 9.69, 10.43], ["Si", 7.38, 11.63, 7.47], ["Si", 2.16, 9.11, 12.03], ["Mo", 6.88, 1.56, 2.31], ["Mo", 4.87, 0.5, 7.15], ["Mo", 1.72, 0.78, 4.83], ["Mo", 7.2, 4.76, 8.35], ["Mo", 1.72, 6.54, 8.49], ["Mo", 9.68, 3.63, 7.91], ["Mo", 6.83, 7.42, 2.84], ["Mo", 8.44, 10.33, 5.52], ["Mo", 4.74, 10.91, 2.56], ["Mo", 0.7, 9.1, 4.29], ["Mo", 7.3, 1.76, 8.51], ["Mo", 4.58, 10.12, 11.7], ["Mo", 0.62, 7.6, 10.89], ["Mo", 4.33, 8.2, 1.49], ["Mo", 7.54, 10.28, 2.65], ["Mo", 11.06, 5.92, 9.75], ["Mo", 2.97, 3.84, 4.02], ["Mo", 4.6, 5.55, 9.09], ["Mo", 6.55, 11.11, 9.92], ["Mo", 1.85, 2.07, 7.78], ["Mo", 7.13, 4.43, 3.04], ["Mo", 9.21, 0.33, 1.44], ["Mo", 1.28, 5.05, 11.21], ["Mo", 5.29, 5.95, 4.64], ["Mo", 4.47, 5.54, 2.0], ["Mo", 10.83, 11.04, 11.46], ["Mo", 4.73, 0.75, 12.13], ["Mo", 2.85, 4.83, 6.47], ["Mo", 0.0, 6.5, 5.67], ["Mo", 10.74, 3.36, 5.26], ["Mo", 9.36, 0.14, 9.34], ["Mo", 0.43, 4.9, 3.47], ["Mo", 12.11, 12.07, 1.71], ["Mo", 4.61, 3.0, 8.29], ["Mo", 12.07, 3.33, 9.71], ["Mo", 10.4, 1.71, 11.48], ["Mo", 9.66, 5.93, 4.37], ["Mo", 4.53, 2.82, 1.95], ["Mo", 11.34, 1.56, 7.46], ["Mo", 9.13, 1.07, 6.31], ["Mo", 1.75, 11.6, 7.4], ["Mo", 10.61, 8.73, 9.11], ["Mo", 1.98, 11.65, 11.68], ["Mo", 1.86, 6.91, 1.36], ["Mo", 10.04, 8.07, 11.71], ["Mo", 7.47, 1.25, 11.33], ["Mo", 0.13, 0.72, 9.75], ["Mo", 2.19, 3.98, 1.35], ["Mo", 7.43, 7.65, 5.71], ["Mo", 11.59, 11.49, 5.7], ["Mo", 5.94, 6.28, 11.64], ["Mo", 0.05, 4.54, 7.42], ["Mo", 5.58, 9.88, 6.87], ["Mo", 8.97, 3.97, 10.57], ["Mo", 10.05, 3.94, 2.42], ["Mo", 2.75, 0.8, 1.93], ["Mo", 11.32, 6.16, 0.77], ["Mo", 0.92, 10.21, 9.72], ["Mo", 2.97, 9.08, 8.0], ["Mo", 10.31, 8.42, 4.99], ["Mo", 8.3, 6.9, 10.07], ["Mo", 3.41, 7.14, 11.05], ["Mo", 8.0, 9.17, 8.13], ["Mo", 10.43, 10.52, 3.37], ["Mo", 9.4, 7.96, 2.34], ["Mo", 6.38, 3.73, 0.41], ["Mo", 10.82, 1.17, 3.61], ["Mo", 6.64, 1.95, 5.56], ["Mo", 2.29, 10.03, 2.19], ["Mo", 9.64, 6.66, 7.38], ["Mo", 1.06, 2.06, 0.0], ["Mo", 0.26, 8.9, 7.13], ["Mo", 7.98, 4.63, 5.84], ["Mo", 11.99, 9.03, 1.19], ["Mo", 7.21, 8.71, 0.12], ["Mo", 8.43, 5.81, 0.75], ["Mo", 3.28, 10.39, 5.21], ["Mo", 5.61, 8.28, 9.53], ["Mo", 4.49, 1.02, 4.13], ["Mo", 3.83, 11.16, 9.41], ["Mo", 2.91, 7.13, 3.94], ["Mo", 2.86, 1.77, 10.29], ["Mo", 4.63, 7.19, 6.95], ["Mo", 4.05, 4.07, 11.36]]}, "notes_on_the_results": {"doubts": ["Up to 2 of a cell's light atoms ended within 1.6 Å of another, and so are bonded to each other."]}, "run_times": ["melting and quenching, on the learned potential PET-MAD-XS, 3 runs (140 atoms): 639 to 701 s each on 4 vCPUs (Intel Xeon).", "relaxations with the learned potential PET-MAD, and not DFT, 3 runs (140 atoms): 15 to 57 s each on 4 vCPUs (Intel Xeon).", "PBEsol relaxation, in VASP, 5 runs (140 atoms): 430 to 2,216 s each on 32 vCPUs (AMD EPYC, Intel Xeon).", "r²SCAN single point with optical matrix elements, in VASP, 3 runs (140 atoms): 549 to 803 s each on 32 vCPUs (AMD EPYC).", "PBEsol single point with optical matrix elements, in VASP, 3 runs (140 atoms): 437 to 659 s each on 32 vCPUs (AMD EPYC).", "LDA single point with optical matrix elements, in VASP, 3 runs (140 atoms): 415 to 848 s each on 32 vCPUs (AMD EPYC, Intel Xeon)."]}